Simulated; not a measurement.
{"formula": "Ag2As3", "space_group": "C2/m", "property": "band gap under pressure", "method": {"name": "r²SCAN, from cells of slightly less and more volume with the shape and atoms relaxed, at 0 K", "program": "dft", "known_error": "In our tests of r²SCAN on nine mostly stiff crystals without moments, the gap's dE/d ln V was on average 1.0 eV from the measured one and its dE/dP 7 meV per GPa, though a soft crystal's error per GPa can be many times that."}, "caution": "The crystal's structure or ground state is in some doubt; see the notes after the results.", "values": {"gap_slope_with_pressure_meV_per_GPa": -24.6, "gap_slope_with_log_volume_eV": 1.44, "least_direct_gap_slope_with_log_volume_eV": 2.78, "hydrostatic_bulk_modulus_GPa": 58.7}, "structure": {"cell": {"a": 6.261, "b": 15.737, "c": 5.025, "beta": 111.74}, "sites": [["Ag", "4e", 0.25, 0.25, 0], ["Ag", "4h", 0, 0.0974, 0.5], ["As", "4i", 0.3016, 0, 0.9992], ["As", "8j", 0.187, 0.3772, 0.6903]], "relaxed_in": "r²SCAN", "starting_structure": "a calculated one from the Alexandria database"}, "ground_state": {"method": "r²SCAN", "program": "dft", "energy_above_hull_meV_per_atom": 56, "band_gap_eV": 0.44, "magnetic_order": "none"}, "notes_on_the_results": {"notes": ["With 2% less and more volume (steps of 0.02 in ln V), and the shape and atoms relaxed, the pressure changes by +1.24 and −1.11 GPa, which is a bulk modulus of 58.7 GPa. Each 1% of volume changes a by 0.27%, b by 0.18% and c by 0.41%, and the angles too.", "The r²SCAN gap changes by −30 meV when squeezed and by +28 meV when stretched, so dE/d ln V is 1.44 eV and dE/dP is −24.6 meV per GPa.", "The least direct gap changes by −57 meV when squeezed and by +54 meV when stretched, so its dE/d ln V is 2.78 eV and its dE/dP is −47.3 meV per GPa.", "The remaining notes are on the crystal's structure and ground state.", "In r²SCAN, a gap as narrow as this crystal's is often half the real one, or less."]}, "run_times": {"this_property": ["r²SCAN relaxation in a fixed cell, 7 runs (10 atoms, 168 k-points): from 10 s (1 step) to 27 s (5 steps) on 16 vCPUs, summing to 1.9 min.", "r²SCAN single point with band energies, 3 runs (10 atoms): from 5 s (120 k-points, bands at 67 k-points) to 8 s (108 k-points, bands at 62 k-points) on 16 vCPUs (AMD EPYC), summing to 20 s.", "Together these used 36 vCPU-minutes."]}}